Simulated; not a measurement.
{"material": "amorphous SiO₂/largely crystalline HfO₂ with an oxide layer of 50% B and 50% Zr", "family": "dipole layers between amorphous silica and largely crystalline hafnia", "design": {"dopant": "B", "codopant": "Zr", "share": 50}, "added_cations_1e14_per_cm2": {"B": 3.63, "Zr": 3.63}, "method": "Learned potentials made this structure. NEP89 quenched the two films, and PET-MAD relaxed them, and then, with every mass set to 25 u, melted the middle of the stack at 5000 K, held it at 3200 K for 4.5 ps, cooled it to 1400 K in 9 ps and then to 100 K, and relaxed it. r²SCAN at 500 eV (PAW, Γ point, dipole correction) then relaxed it for up to 12 steps, towards 0.12 eV/Å. Atoms tagged 0 stayed where the potentials put them, and those tagged 2 moved as one body. The undoped stacks' and crystalline oxides' values were calculated beforehand in the DFT code, with the same PAW files. A threshold shift is the vacuum step of a blank, which is the same stack with a layer of HfO₂, less this stack's.", "check_against_measurements": "This method missed its check: for six elements, differences between mean shifts were 0.32 V off, where 0.25 was allowed and predicting no change gives 0.44. That supports a large change's direction, and not its size. The other quantities are unchecked. No measured shift was compared for B. No measured shift was compared for Zr.", "limits": "There is no silicon channel, gate metal or fixed charge, and the layer was put at the interface by hand. The potentials have no explicit long-range electrostatics. PET-MAD's energies favour large dipoles more than r²SCAN's do, so it probably exaggerates differences between layers. The slab's free faces can set its gap. The melt's height is fixed by an assumed volume for each oxide, which the added thickness mostly repeats.", "note": "This is one small glass. Its step scatters from glass to glass by 0.6 to 1.2 V, depending on the layer, so only the mean of many is a prediction. A state's shares are as the DFT code divides it among the atoms, and another division would give other shares.", "zero_of_the_shifts": "The blank only adds HfO₂ to HfO₂, which should shift nothing, yet its vacuum step lies 0.26 ± 0.05 V from that of the stack with no layer, for an unknown cause. So the zero of these shifts is unsure by about that much, and those from the blank were mostly more negative than the measured ones. This layer's mean shift is negative from the blank and positive from the stack with no layer, so the calculation doesn't show which way it moves a threshold.", "threshold_shift_of_all_cells_V": {"mean": -0.126, "standard_error": 0.064, "cells": 127, "mean_from_the_stack_with_no_layer": 0.138}, "r2SCAN": {"vacuum_step_hafnia_less_silica_eV": -1.753, "slab_gap_eV": 3.921, "highest_filled_state_shares": {"O": 0.95, "Si": 0.0, "Hf": 0.03, "Zr": 0.0, "B": 0.01}, "lowest_empty_state_shares": {"O": 0.4, "Si": 0.0, "Hf": 0.51, "Zr": 0.08, "B": 0.0}, "threshold_shift_V": 0.802, "largest_force_left_eV_per_angstrom": 1.108, "dopants": {"B": {"effective_coordination_number": 2.93, "oxygen_bond_angstrom": 1.364, "share_of_its_oxygens_on_Si": 0.18, "share_of_its_oxygens_on_Hf": 0.64}, "Zr": {"effective_coordination_number": 5.09, "oxygen_bond_angstrom": 2.066, "share_of_its_oxygens_on_Si": 0.37, "share_of_its_oxygens_on_Hf": 0.58}}, "Si_O_Si_bridges": 42, "oxygens_on_one_Si": 12, "O_O_bonds": 0}, "structure_from_the_learned_potentials": {"cell_angstrom": [10.5, 10.5, 29.0], "elements": "O O O O Si O O Si O O O Si O O Si O O Si O O O O O O O O O O Si O Si O Si O O Si O Si O O O O Si O Si O O Si O O Si Si Si O O Si O O O O O Si Si O Si Si O Si Si Si O O O O O O O O O O Hf Hf Hf Hf Hf O Hf O O Hf Hf O O O O O O O O Hf O O O Hf Hf O Hf O O Hf Hf O Hf O O Hf O O O O O O Hf O O Hf Hf Hf O O Hf Hf Hf O Hf O O O O O O O O O O Zr Zr B O O O O O B B Zr O O O O O O O O B Zr", "tags": "0100001010110000100011001011011001110111011010101010100011111110001101102121212122212111221212222211221212211112222121111221121121112222111112211111111111111111111111", "positions_angstrom": [[1.927, 1.31, 7.747], [7.476, 9.494, 12.724], [3.949, 4.829, 5.976], [0.362, 1.265, 5.626], [1.901, 1.433, 6.114], [4.692, 8.739, 5.492], [3.95, 10.131, 14.902], [2.369, 4.428, 6.106], [1.531, 8.075, 14.849], [0.579, 6.617, 7.549], [3.377, 8.159, 16.618], [5.546, 4.228, 13.899], [9.398, 4.539, 7.327], [5.057, 4.369, 8.176], [8.849, 8.543, 6.171], [2.846, 0.21, 5.599], [7.756, 6.906, 15.485], [0.757, 1.27, 8.863], [10.086, 7.746, 5.45], [2.122, 8.178, 5.97], [10.048, 8.322, 10.096], [8.267, 5.908, 12.099], [7.41, 8.107, 5.538], [7.438, 3.297, 8.552], [5.241, 2.609, 9.986], [5.612, 6.641, 6.785], [4.6, 8.034, 9.774], [3.439, 6.179, 11.557], [5.364, 5.053, 6.745], [9.557, 3.69, 11.78], [2.874, 4.979, 12.526], [6.166, 9.104, 7.61], [8.04, 3.655, 7.075], [1.732, 4.162, 11.671], [0.118, 5.004, 9.674], [8.628, 8.178, 9.337], [9.86, 1.13, 8.059], [0.198, 9.614, 10.844], [4.226, 4.037, 12.904], [0.646, 2.499, 9.919], [2.357, 2.89, 5.552], [7.684, 9.33, 10.015], [7.125, 6.184, 10.981], [6.804, 4.389, 6.264], [0.384, 3.838, 10.801], [1.598, 4.3, 7.561], [3.896, 8.57, 12.39], [5.981, 8.136, 6.302], [6.998, 1.066, 11.149], [1.528, 5.65, 5.351], [5.45, 1.176, 10.656], [9.491, 1.085, 6.471], [6.07, 3.779, 9.295], [8.904, 10.156, 6.02], [3.611, 9.394, 7.798], [0.962, 7.053, 6.032], [1.253, 6.528, 17.132], [1.096, 9.136, 12.066], [7.846, 6.81, 9.677], [1.046, 10.454, 9.755], [6.44, 4.83, 10.444], [7.911, 10.258, 11.341], [4.434, 7.477, 11.325], [8.875, 8.168, 7.745], [4.966, 9.235, 8.688], [0.256, 5.11, 8.065], [5.96, 7.042, 11.695], [8.505, 4.466, 12.796], [3.306, 9.262, 6.198], [1.771, 7.933, 16.439], [5.158, 0.073, 9.539], [8.444, 2.309, 6.251], [2.63, 6.58, 23.587], [1.7, 2.729, 14.941], [2.626, 1.331, 23.59], [6.319, 8.05, 17.281], [6.128, 9.02, 23.646], [9.897, 0.157, 20.114], [4.375, 1.37, 21.636], [9.931, 7.934, 19.277], [9.628, 5.209, 22.116], [4.378, 2.623, 23.22], [0.879, 7.872, 23.217], [6.566, 2.468, 16.584], [7.877, 7.873, 23.217], [5.15, 1.014, 17.332], [7.729, 8.028, 18.813], [4.272, 9.467, 18.654], [7.877, 1.373, 21.635], [0.878, 2.622, 23.218], [0.895, 1.977, 19.63], [2.628, 9.02, 23.649], [0.491, 0.907, 18.044], [0.879, 4.094, 21.829], [0.874, 1.371, 21.634], [2.628, 3.772, 23.647], [9.626, 6.577, 23.588], [7.875, 6.622, 21.633], [4.451, 1.063, 11.914], [4.309, 7.63, 19.637], [6.126, 6.579, 23.588], [9.628, 3.768, 23.641], [4.624, 6.312, 18.251], [2.63, 10.459, 22.121], [0.811, 9.456, 19.148], [6.128, 1.33, 23.59], [6.128, 5.209, 22.117], [2.712, 4.285, 17.105], [9.739, 5.262, 19.984], [7.917, 4.384, 19.421], [4.314, 0.865, 19.313], [7.877, 9.346, 21.83], [6.128, 10.459, 22.12], [9.628, 9.017, 23.641], [6.128, 3.771, 23.644], [9.682, 0.102, 16.448], [4.376, 6.62, 21.631], [6.172, 0.484, 20.018], [10.092, 4.372, 16.387], [2.353, 0.208, 19.975], [6.233, 0.598, 13.994], [4.378, 4.093, 21.83], [4.377, 7.871, 23.218], [6.215, 8.077, 20.004], [7.259, 2.633, 18.551], [7.878, 2.623, 23.218], [8.089, 1.06, 19.494], [6.346, 5.95, 16.615], [4.378, 9.344, 21.831], [3.065, 2.556, 19.23], [1.469, 4.57, 15.65], [3.94, 4.386, 18.588], [9.629, 10.458, 22.118], [0.882, 9.345, 21.831], [2.628, 5.208, 22.117], [7.877, 4.095, 21.829], [5.539, 4.1, 17.361], [7.71, 4.222, 16.063], [7.753, 6.024, 18.238], [9.514, 2.697, 19.672], [0.355, 0.735, 15.006], [9.628, 1.326, 23.59], [0.877, 6.62, 21.633], [2.561, 5.322, 19.912], [2.211, 5.376, 13.955], [4.91, 9.421, 16.61], [2.394, 9.243, 13.509], [9.005, 4.376, 15.58], [2.239, 0.883, 13.591], [6.103, 4.739, 20.072], [5.458, 5.514, 14.839], [6.967, 3.934, 13.109], [8.269, 9.949, 18.258], [1.38, 1.477, 14.524], [6.778, 9.879, 13.836], [4.368, 1.331, 13.837], [8.882, 9.007, 15.62], [6.619, 8.974, 14.901], [8.214, 1.403, 16.307], [2.156, 7.971, 19.548], [5.342, 2.875, 14.866], [9.282, 4.5, 14.222], [9.491, 0.077, 11.4], [0.893, 9.131, 17.158], [7.803, 8.231, 15.344], [0.823, 6.355, 19.302]]}, "structure_after_r2SCAN": {"cell_angstrom": [10.5, 10.5, 29.0], "elements": "O O O O Si O O Si O O O Si O O Si O O Si O O O O O O O O O O Si O Si O Si O O Si O Si O O O O Si O Si O O Si O O Si Si Si O O Si O O O O O Si Si O Si Si O Si Si Si O O O O O O O O O O Hf Hf Hf Hf Hf O Hf O O Hf Hf O O O O O O O O Hf O O O Hf Hf O Hf O O Hf Hf O Hf O O Hf O O O O O O Hf O O Hf Hf Hf O O Hf Hf Hf O Hf O O O O O O O O O O Zr Zr B O O O O O B B Zr O O O O O O O O B Zr", "tags": "0100001010110000100011001011011001110111011010101010100011111110001101102121212122212111221212222211221212211112222121111221121121112222111112211111111111111111111111", "positions_angstrom": [[1.927, 1.31, 7.747], [7.596, 9.725, 12.66], [3.949, 4.829, 5.976], [0.362, 1.265, 5.626], [1.901, 1.433, 6.114], [4.692, 8.739, 5.492], [4.157, 9.998, 14.772], [2.369, 4.428, 6.106], [1.922, 7.745, 14.545], [0.579, 6.617, 7.549], [3.854, 7.823, 16.296], [5.774, 4.108, 13.703], [9.398, 4.539, 7.327], [5.057, 4.369, 8.176], [8.849, 8.543, 6.171], [2.846, 0.21, 5.599], [8.058, 6.662, 15.208], [0.757, 1.27, 8.863], [10.086, 7.746, 5.45], [2.122, 8.178, 5.97], [10.148, 8.254, 10.041], [8.402, 5.863, 12.056], [7.41, 8.107, 5.538], [7.438, 3.297, 8.552], [5.287, 2.607, 10.002], [5.612, 6.641, 6.785], [4.689, 8.008, 9.736], [3.642, 6.164, 11.5], [5.364, 5.053, 6.745], [9.764, 3.652, 11.734], [3.125, 4.889, 12.37], [6.166, 9.104, 7.61], [8.04, 3.655, 7.075], [1.957, 4.142, 11.501], [0.18, 5.012, 9.67], [8.707, 8.122, 9.328], [9.86, 1.13, 8.059], [0.335, 9.538, 10.755], [4.493, 3.96, 12.67], [0.727, 2.484, 9.899], [2.357, 2.89, 5.552], [7.791, 9.266, 10.035], [7.241, 6.151, 10.958], [6.804, 4.389, 6.264], [0.55, 3.839, 10.743], [1.598, 4.3, 7.561], [4.066, 8.601, 12.308], [5.981, 8.136, 6.302], [7.299, 1.138, 10.829], [1.528, 5.65, 5.351], [5.701, 1.175, 10.549], [9.491, 1.085, 6.471], [6.081, 3.797, 9.292], [8.904, 10.156, 6.02], [3.611, 9.394, 7.798], [0.962, 7.053, 6.032], [1.736, 6.198, 16.795], [1.277, 9.033, 11.922], [7.959, 6.735, 9.641], [1.12, 10.42, 9.67], [6.469, 4.834, 10.452], [8.101, 10.312, 11.236], [4.597, 7.481, 11.289], [8.875, 8.168, 7.745], [4.966, 9.235, 8.688], [0.256, 5.11, 8.065], [6.137, 7.088, 11.663], [8.739, 4.434, 12.73], [3.306, 9.262, 6.198], [2.255, 7.601, 16.105], [5.218, 0.083, 9.503], [8.444, 2.309, 6.251], [3.192, 6.247, 23.196], [1.534, 2.508, 14.727], [3.188, 0.998, 23.199], [6.729, 7.782, 17.072], [6.69, 8.687, 23.254], [10.449, -0.148, 19.726], [4.937, 1.037, 21.244], [10.46, 7.617, 18.957], [10.191, 4.876, 21.724], [4.94, 2.29, 22.828], [1.441, 7.539, 22.826], [7.021, 2.105, 16.172], [8.439, 7.54, 22.826], [5.61, 0.73, 17.051], [8.235, 7.706, 18.515], [4.774, 9.165, 18.339], [8.439, 1.04, 21.244], [1.44, 2.289, 22.827], [1.421, 1.634, 19.237], [3.191, 8.688, 23.258], [1.005, 0.571, 17.645], [1.442, 3.761, 21.438], [1.436, 1.039, 21.242], [3.191, 3.439, 23.256], [10.189, 6.244, 23.196], [8.437, 6.29, 21.242], [5.023, 0.891, 11.968], [4.85, 7.313, 19.259], [6.688, 6.246, 23.196], [10.19, 3.435, 23.25], [5.079, 5.94, 17.89], [3.193, 10.126, 21.729], [1.347, 9.13, 18.796], [6.69, 0.997, 23.199], [6.69, 4.876, 21.725], [2.98, 3.859, 16.759], [10.278, 4.931, 19.602], [8.48, 4.053, 18.978], [4.852, 0.554, 18.985], [8.44, 9.013, 21.438], [6.69, 10.126, 21.729], [10.191, 8.684, 23.25], [6.691, 3.438, 23.253], [10.129, -0.246, 16.123], [4.938, 6.287, 21.239], [6.735, 0.138, 19.633], [10.298, 4.258, 16.337], [2.876, -0.118, 19.595], [6.601, 0.548, 14.395], [4.94, 3.761, 21.439], [4.94, 7.538, 22.826], [6.734, 7.749, 19.718], [7.79, 2.286, 18.127], [8.441, 2.29, 22.827], [8.626, 0.757, 19.102], [6.68, 5.675, 16.395], [4.94, 9.011, 21.44], [3.551, 2.214, 18.896], [1.645, 4.352, 15.436], [4.298, 4.01, 18.146], [10.192, 10.126, 21.727], [1.444, 9.012, 21.44], [3.191, 4.876, 21.726], [8.44, 3.762, 21.437], [5.93, 3.705, 17.061], [7.995, 3.962, 15.788], [8.24, 5.764, 17.898], [10.053, 2.374, 19.287], [0.936, 0.184, 14.599], [10.19, 0.994, 23.199], [1.439, 6.287, 21.242], [3.057, 4.982, 19.546], [2.487, 5.15, 13.833], [5.336, 9.161, 16.306], [2.516, 9.226, 13.394], [9.294, 4.254, 15.434], [2.606, 0.97, 13.28], [6.724, 4.442, 19.701], [5.701, 5.384, 14.654], [7.245, 3.797, 13.014], [8.83, 9.628, 17.867], [1.627, 1.28, 14.215], [7.09, 9.889, 13.889], [4.627, 1.191, 13.782], [9.254, 8.748, 15.197], [6.943, 8.761, 14.71], [8.821, 1.169, 15.952], [2.699, 7.642, 19.181], [5.544, 2.777, 14.667], [9.618, 4.499, 14.108], [9.68, 0.031, 11.362], [1.362, 8.775, 16.828], [8.148, 7.974, 15.04], [1.339, 6.039, 18.97]]}, "run_times": ["melt and quench of 2 cells with the learned potential PET-MAD, 64 runs (166 atoms): 2,030 to 6,661 s each on 4 vCPUs (AMD EPYC, Intel Xeon).", "r²SCAN relaxation, 127 runs (166 atoms): 93 to 760 s each on 16 vCPUs (AMD EPYC, Intel Xeon).", "HSE06 single point, 4 runs (166 atoms): 392 to 608 s each on 16 vCPUs (AMD EPYC)."]}